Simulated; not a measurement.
{"formula": "Rb2SeBr4Cl2", "space_group": "I4/mmm", "property": "spin–orbit splittings at the band edges", "method": {"name": "r²SCAN with spin–orbit coupling", "program": "dft", "known_error": "In our tests on 11 semiconductors with no atom heavier than tellurium, r²SCAN's split-off energies were typically 5% under the measured ones (in Carrier and Wei, arXiv:cond-mat/0403409), while its gaps are usually too narrow, and its spin splittings have had only one test against measurement (Sakano et al., arXiv:1205.3005)."}, "notes": ["The bands, and so the gap, were made self-consistent with spin–orbit coupling, with no atom moved.", "The crystal has an inversion, which with time reversal keeps every level twofold, so no band's spins are split.", "Coordinates of k are in the reciprocal axes of the conventional cell.", "The remaining notes are on the crystal's structure and ground state.", "The gap of a halide in r²SCAN+rVV10 is typically 25 to 35% too narrow, by our tests."], "values": {"r²SCAN_gap_without_the_coupling_eV": 1.96, "r²SCAN_gap_with_the_coupling_eV": 1.9, "valence_top_at": "Γ", "conduction_bottom_at": "zone-boundary point k = (0.5, 0, 0.5)", "valence_spin_splitting_meV": 0, "valence_spin_splitting_coefficient_α_eV_Å": 0, "conduction_spin_splitting_meV": 0, "conduction_spin_splitting_coefficient_α_eV_Å": 0}, "structure": {"cell": {"a": 7.32, "c": 10.201}, "sites": [["Rb", "4d", 0, 0.5, 0.25], ["Se", "2a", 0, 0, 0], ["Br", "8h", 0.2489, 0.2489, 0], ["Cl", "4e", 0, 0, 0.2369]], "relaxed_in": "r²SCAN+rVV10", "starting_structure": "a calculated one from the Alexandria database"}, "ground_state": {"method": "r²SCAN+rVV10", "program": "dft", "energy_above_hull_meV_per_atom": 4, "magnetic_order": "none"}, "notes_on_the_results": {"notes": ["Without the coupling, neither edge is a threefold level that lies clear of the other bands, so no split-off energy is given."]}, "run_times": {"this_property": ["r²SCAN single point, 2 runs (9 atoms): 6 s (5×5×5 k-mesh) and 8 s (75 k-points) on 4 vCPUs (Intel Xeon).", "r²SCAN single point with band energies, 4 runs (9 atoms, 75 k-points): from 6 s (bands at 10 k-points) to 9 s (bands at 38 k-points) on 4 vCPUs (Intel Xeon), summing to 31 s.", "r²SCAN+SOC single point with band energies (9 atoms, 75 k-points, with a search for the band edges over many further k-points): 18 s on 16 vCPUs (Intel Xeon).", "Together these used 7.8 vCPU-minutes."]}}